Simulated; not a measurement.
{"formula": "Sr3MnSn2O9", "space_group": "P-3m1", "property": "refractive index and optical absorption", "method": {"name": "r²SCAN+U by independent particles, moved to HSE06's gap, without excitons, local fields, phonons or spin–orbit coupling", "program": "dft", "known_error": "We have no test on magnets, and in our tests on 54 other crystals with direct gaps over 1.2 eV, it missed the refractive index measured below the gap by 3% on average."}, "notes": ["In a magnet one shift for all transitions is crude, and those within an ion's own shell, which colour many such crystals, are missing.", "The onsets share the error of HSE06's gap. In our tests on 44 magnetic insulators of 3d metals, HSE06 missed the measured gap, mostly an edge of absorption, by 0.7 eV on average, and was usually too wide.", "The remaining notes are on the crystal's structure and ground state.", "In our tests on oxides, the gap in r²SCAN with a U missed measured ones by 0.5 eV on average, and was about as often too wide as too narrow.", "r²SCAN+U can choose the wrong magnetic order, or give one to a crystal that really has none."], "caution": "Some of these results are doubtful; see the notes after them.", "values": {"refractive_index_at_long_wavelengths": 2.09, "electronic_permittivity": 4.36, "refractive_index_at_589_nm": 2.17, "birefringence_at_long_wavelengths": 0.003, "birefringence_at_589_nm": 0.009, "abbe_number": 16, "onset_of_direct_absorption_at_1_per_μm_eV": 3.35, "onset_above_band_gap_eV": 0.78, "onset_of_direct_absorption_at_10_per_μm_eV": 3.69, "direct_absorption_at_589_nm_per_μm": 0, "efficiency_of_an_ideal_solar_cell_0.5_μm_thick_by_direct_absorption_percent": 2.0}, "structure": {"cell": {"a": 5.617, "c": 6.883}, "sites": [["Sr", "1a", 0, 0, 0], ["Sr", "2d", "1/3", "2/3", 0.3381], ["Mn", "1b", 0, 0, 0.5], ["Sn", "2d", "1/3", "2/3", 0.8263], ["O", "3e", 0.5, 0, 0], ["O", "6i", 0.1606, 0.8394, 0.6588]], "relaxed_in": "r²SCAN+U (U = 1.7 eV on Mn)", "starting_structure": "a calculated one from the Alexandria database"}, "ground_state": {"method": "r²SCAN+U", "program": "dft", "energy_above_hull_meV_per_atom": 42, "magnetic_order": "antiferromagnetic"}, "notes_on_the_results": {"notes": ["Every transition is moved up by 1.08 eV, which makes the least direct gap 2.92 eV, as in HSE06. The band gap in HSE06 is 2.58 eV, and without phonons nothing is absorbed between the two.", "The transition across r²SCAN+U's least direct gap is forbidden or nearly so: its Kane energy 2|p|²/m is under 0.01 eV. The first transition at that point whose mean Kane energy is 1 eV or more lies 0.91 eV higher.", "Direct absorption that is under 1 per μm, but can still matter in a thick piece, begins at the least direct gap of 2.92 eV.", "Some polarisation reaches 1 per μm at 3.28 eV, and at 3.41 eV all of them do, a spread of 0.14 eV. By axis, it is first reached at 3.33 eV across c and 3.39 eV along c.", "Up to 10 eV, the mean ε₂, smoothed, has peaks of 3.5 at 4.1 eV, 4.4 at 5.8 eV and 5.0 at 9.6 eV.", "Sunlight (AM1.5G) offers 5.3 mA/cm² above the band gap of 2.58 eV, of which a film 500 nm thick on a mirror, with no reflection at its front, absorbs 1.0 by direct transitions. With only the radiative loss of a perfect absorber with that gap, a film's efficiency would be 2.0%. With so indirect a gap a real film also absorbs with a phonon's help, as silicon does, and could be far more efficient.", "The order of its spins splits polarisations that the given structure makes alike, so the spread of the onsets is unsure, and the birefringence may owe something to that order."]}, "run_times": {"this_property": ["HSE06 single point with band energies (30 atoms, 18 k-points, bands at 8 k-points, spin-polarised): 1.8 min on 16 vCPUs (AMD EPYC).", "r²SCAN+U single point with independent-particle optics, 2 runs (30 atoms, 144 k-points, spin-polarised): 1.7 min (1 k-point for the optics, 82 empty bands) and 39 min (124 empty bands) on 16 vCPUs (AMD EPYC).", "Together these used 11 vCPU-hours."]}}